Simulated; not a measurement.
{"title": "Next cycle's ligand exchange, on α-cristobalite SiO₂(101) with 4.9 single silanols per nm²: first MgCp₂ binds at O–H and loses Cp as CpH; then H₂O replaces the grafted group's Cp with OH, releasing CpH; and in this step SiH(NMe₂)₃ binds at the grafted group's O–H and loses NMe₂ as HNMe₂", "sort": "next cycle's ligand exchange", "process": "Steps of this sort occur in a precursor's half-cycle of atomic layer deposition. These molecules and this surface are one of many combinations that were calculated for comparison, and need not be a working process.", "equation": "Mg–O–H* + SiH(NMe₂)₃ → Mg–O–SiH(NMe₂)₂* + HNMe₂", "notation": "A star marks what is bound to the surface. The atoms before a grafted atom count the surface's hydrogens that its ligands have taken, and it may be bonded to more. Cp is cyclopentadienyl and NMe₂ is dimethylamido.", "surface": "α-cristobalite SiO₂(101) with 4.9 single silanols per nm², carrying the product of O–H* + MgCp₂ → O–Mg(C₅H₅)* + CpH, and then of O–Mg(C₅H₅)* + H₂O → O–Mg(OH)* + CpH. As first prepared, its Mg atom was bonded to two O and one OH of the face's own", "molecules": ["MgCp₂, bis(cyclopentadienyl)magnesium", "H₂O, water", "SiH(NMe₂)₃, tris(dimethylamino)silane (3DMAS)", "HNMe₂, dimethylamine"], "series": [{"series": "on α-cristobalite SiO₂(101) with 4.9 single silanols per nm²: first MgCp₂ binds at O–H and loses Cp as CpH; then H₂O replaces the grafted group's Cp with OH, releasing CpH; and in this step a precursor of Si binds at the grafted group's O–H and loses NMe₂ as HNMe₂", "what_changes": "the rest of the precursor", "here": "SiH(NMe₂)₃"}, {"series": "on α-cristobalite SiO₂(101) with 4.9 single silanols per nm², at a grafted M–OH: SiH(NMe₂)₃ binds at O–H and loses NMe₂ as HNMe₂", "what_changes": "the hydroxide or amide that is grafted beneath", "here": "Mg(OH)"}], "method": {"slab": "The slab was cut from the bulk crystal, with two sheets of tetrahedra. Its lowest layers are held at the bulk's places, and their cut bonds are capped with H. Its top was annealed with the learned potential PET-MAD-S 1.6, and r²SCAN+rVV10 then chose among several forms. The cell has r²SCAN+rVV10's own lattice constants. For this record DFT relaxed all but the 40 held atoms of the slab's 114 (MgSi₃₂H₁₆O₆₅), in a periodic cell of 12.86 by 12.86 Å at 99° (1.63 nm²) that is 27.5 Å high. Any DFT that went into making the slab beforehand, as for its lattice constants, was done in our DFT code, another plane-wave PAW code.", "dft": "Plane-wave PAW DFT in VASP 6.6.1, with a cutoff of 500 eV, the Γ point alone, Gaussian smearing of 0.01 eV and a dipole correction. Each gas is one molecule in a box, at the same cutoff. The PAW datasets are VASP's C_GW_new, H_GW, Mg, N_GW_new, O_GW_new and Si, whose projectors are applied in real space on slabs. Structures were converged on r²SCAN+rVV10's own forces, to 0.03 eV/Å unless a doubt says otherwise, by our optimiser, in which a learned potential only chooses the next point. Each energy is then a single point from a fresh start, with its total moment held at a whole number. Where a closed shell on a slab had orbitals that polarise easily, or a narrow gap, a start with opposed moments was tried too, and a triplet if that won, if the gap was narrow or, in r²SCAN+rVV10, if one atom had filled and empty levels close together. A molecule with a small gap was tried at other total moments. Other methods began from r²SCAN+rVV10's moments, and on a slab kept an open shell's total. The lowest state is given, and that search can miss a lower one. The values in HSE06-D3(BJ), rev-vdW-DF2 and RPBE are such single points on r²SCAN+rVV10's structures, and not those methods' own minima or saddles. RPBE has no dispersion term, so can put a state that dispersion binds, as it does a large adsorbed molecule, far too high. Short launches in RPBE start each run, seed its spins, and print the charges of r²SCAN+rVV10's orbitals, which they then hold still. Their energies and forces, of which VASP can warn, aren't used.", "search": "Paths were searched with the potential PET-MAD (PET-MAD-S 1.6, learned from r²SCAN without spin), with D3(BJ) added. From 6 choices of reacting atoms it relaxed 257 poses with the bonds half made, tried to climb from 39 of them to saddles, and drove the bonds from 20 other starts, and found 21 paths, repeats included. The choices were of these sorts: at an OH bonded to one Mg, with that group's own hydrogen; at an OH bonded to one Mg, whose proton is passed on by an OH bonded to one Si; at an OH bonded to one Mg, whose proton is passed on by an OH bonded to one Mg and one Si. A second learned potential made 181 further searches for saddles and relaxed 200 poses of the adsorbed gas. 3 of the lowest paths were then tried in DFT. The record gives one that runs downhill from the gas if there is one, and otherwise the lowest, preferring those without side reactions. Each saddle has a negative curvature in DFT, and was followed down on both sides. A lower path, or another reaction altogether, may exist. Any barrier between the gas and the path's start wasn't searched for in DFT.", "zero_point_terms": "They are harmonic, from the vibrations of 16 atoms at and around the reacting bonds, with all the others held. Each is for r²SCAN+rVV10's own states, and needn't suit a method whose value is between others. None is given for a value whose free molecule isn't wholly among those atoms. DFT's are from central differences of 0.03 Å, which soften the turning of an X–H, so that a free H₂'s or HF's reads up to about 200i cm⁻¹. "}, "known_errors": ["This sort of step missed our check against measurements. Against 4 measured apparent activation energies, of silanes with silica's OH and of water with Al–CH₃, with zero-point terms added, r²SCAN+rVV10 was off by 0.27 eV on average (31% of their mean size), and too low in 2. On the same structures the error was 0.26 eV (30%) in HSE06-D3(BJ), 0.28 eV (33%) in rev-vdW-DF2, 0.48 eV (56%) in RPBE. Of 5 differences over 0.3 eV between those cases, r²SCAN+rVV10 had the right sign in 3, and was off by 0.45 eV (55%) on average. One reference was measured in supercritical CO₂, and one is our slope through two measured rates. No barrier of a metal precursor, or on a nitride, was checked. As a rough test of energies, one molecule's ligand exchanges in r²SCAN+rVV10 released this share of a whole cycle's measured heat, which includes the film's condensation: 72% for Al₂O₃. These checks, and any counts of repeated searches, are from calculations in our DFT code, another code. On our DFT code's structures for 81 cases, VASP's barriers and energies differed from that code's by a mean 0.016 eV in r²SCAN+rVV10 (1.4% of their mean size), by 0.009 eV or less in HSE06-D3(BJ) and RPBE (under 1%), and by 0.031 eV in rev-vdW-DF2 (3%). In the 38 quickest of 64 cases that were repeated whole, r²SCAN+rVV10's values differed by a median 0.013 eV (1%). But three of those searches ended with another path or site, and had values up to fourfold, or 1.5 eV, apart.", "In 97 random steps of this kind, searched with one potential, a second search with twice the tries found a path more than 0.1 eV lower, or one with no barrier, in 16, where barriers averaged 0.9 eV. Three slower ones hadn't ended, and neither search can find a mechanism that wasn't among its routes.", "In our DFT code, a finer k-mesh moved barriers and reaction energies by under 0.01 eV on average (under 1%), and by 0.17 eV at most.", "Energies are electronic ones, extrapolated to no smearing, with no zero-point, thermal or entropy terms and no spin–orbit coupling. They hold for this slab and coverage, and the slab's size wasn't varied for this case."], "doubts": ["Some of these results are doubtful; see the notes after them."], "reacting_bonds": {"site_and_mechanism": "at an OH bonded to one Mg, with that group's own hydrogen", "bonds_to_form": ["H114–N118", "Si115–O113"], "bonds_to_break": ["O113–H114"], "bonds_free_to_break_or_stay": ["Si115–N118"]}, "outcome": "One saddle was found on the path.", "values": [{"quantity": "barrier", "definition": "The energy of the saddle less that of the adsorbed complex. The path itself starts 0.15 eV above the latter, and no barrier between those two was calculated.", "eV": {"r²SCAN+rVV10": 0.49, "HSE06-D3(BJ)": 0.53, "rev-vdW-DF2": 0.45, "RPBE": 0.17}, "agreement": "The slab's 3 methods with dispersion span 0.08 eV, or 16% of r²SCAN+rVV10's value.", "zero_point_term_to_add_eV": {"r²SCAN+rVV10": 0.05}}, {"quantity": "saddle's energy from the gas"}, {"quantity": "reverse barrier", "definition": "The energy of the saddle less that of the path's end.", "eV": {"r²SCAN+rVV10": 0.18, "HSE06-D3(BJ)": 0.21, "rev-vdW-DF2": 0.17, "RPBE": 0.14}, "agreement": "The slab's 3 methods with dispersion span 0.04 eV, or 22% of r²SCAN+rVV10's value.", "zero_point_term_to_add_eV": {"r²SCAN+rVV10": -0.02}}, {"quantity": "largest rise", "definition": "Each method's own largest rise from one state to a later one, between the reactants and the products, among the states that it calculated. In r²SCAN+rVV10 it's from the adsorbed complex to the saddle.", "eV": {"r²SCAN+rVV10": 0.49, "HSE06-D3(BJ)": 0.53, "rev-vdW-DF2": 0.45, "RPBE": 0.48}, "agreement": "The slab's 3 methods with dispersion span 0.08 eV, or 16% of r²SCAN+rVV10's value.", "zero_point_term_to_add_eV": {"r²SCAN+rVV10": 0.05}}, {"quantity": "adsorption energy"}, {"quantity": "reaction energy"}, {"quantity": "reaction energy to the lowest product found"}, {"quantity": "reaction energy before anything leaves"}, {"quantity": "desorption energy of what leaves", "definition": "The energy of the products apart less that of the path's end. It includes the surface's relaxation afterwards, and no barrier to it was searched for.", "eV": {"r²SCAN+rVV10": 0.06, "HSE06-D3(BJ)": -0.06, "rev-vdW-DF2": 0.03, "RPBE": -0.82}, "agreement": "The slab's 3 methods with dispersion disagree on the sign, and span 0.12 eV. RPBE, without dispersion, has the opposite sign to r²SCAN+rVV10.", "zero_point_term_to_add_eV": {"r²SCAN+rVV10": -0.1}}], "notes": ["Where two minima follow each other on the path, the saddle between them wasn't located. They can differ in conformation or in bonding.", "The first search's path had its top at -0.75 eV from the reactants apart in r²SCAN+rVV10, and a saddle at which none of the step's bonds was clearly changing. So the search was repeated from another seed. That gave a path whose saddles and end reach -0.75 eV, and whose last energy, with any further reactions, is -0.85 eV. It was less sound or not clearly better, so this record gives the first. The first's last energy is -0.87 eV.", "No rate is given, since the barrier or the vibrations that were calculated don't support one.", "HSE06-D3(BJ)'s exact exchange is on VASP's coarser grid (PRECFOCK = Fast). "], "states": {"about": "All of these are r²SCAN+rVV10's, unless a key names another method. An atom's number is its place in the cell, and a bonded neighbour is any atom within about 1.3 times the sum of the covalent radii, which at a saddle can be a mere contact. Energies count from the surface before the step, with any arriving gas far away. An imaginary wavenumber is from DFT's curvature along a direction that the optimiser's model gave, so its size is roughly a lower limit. Stiff vibrations are the harmonic ones above 1300 cm⁻¹, of the atoms around the reacting bonds alone. A slab's gap and edges are those of the whole thin slab at its k-points, surface states and underside included, so they aren't the material's own. Where a molecule has no bound empty level, its LUMO is a state of its box. The dipole is the whole cell's, and is positive where its positive end is on top. Bader's charges are from VASP's smooth valence density, in basins that critic2 found, and in tests lay up to 0.23 e from those of our DFT code (about 6% of Si's, and 10% of H's). ", "in_order": [{"state": "the surface before the step", "is": "a minimum", "lengths_Å": {"O113–H114": 0.96}, "stiff_vibrations_per_cm": [3831], "bonded_neighbours_Å": {"O113": "H114 0.96, H109 0.99, Mg112 1.99", "H114": "O113 0.96"}, "bader_charges_e": {"O113": -1.35, "H114": 0.68}, "gap_eV": {"r²SCAN+rVV10": 5.73, "HSE06-D3(BJ)": 6.62}, "band_edges_from_the_vacuum_eV": {"r²SCAN+rVV10": {"highest_filled": -7.03, "lowest_empty": -1.3}, "HSE06-D3(BJ)": {"highest_filled": -7.9, "lowest_empty": -1.29}}, "dipole_e_Å": 0.34}, {"state": "the arriving gas", "is": "a molecule of SiC₆H₁₉N₃", "lengths_Å": {"Si115–N118": 1.71}, "bonded_neighbours_Å": {"Si115": "H116 1.49, N118 1.71, N136 1.72, N127 1.72", "N118": "C119 1.45, C117 1.45, Si115 1.71"}, "bader_charges_e": {"Si115": 2.98, "N118": -1.55}, "homo_lumo_gap_eV": {"r²SCAN+rVV10": 4.68, "HSE06-D3(BJ)": 5.06}}, {"state": "the adsorbed complex", "is": "a minimum off the path, the lowest that was found with the gas whole, which may lie at another site", "energy_eV": -1.24, "lengths_Å": {"Si115–N118": 1.75, "N118–H114": 1.7, "N136–H102": 1.85}, "bonded_neighbours_Å": {"H102": "O99 0.99", "H114": "O113 1.02", "Si115": "H116 1.49, N127 1.70, N118 1.75, N136 1.75", "N118": "C117 1.46, C119 1.47, Si115 1.75", "N136": "C137 1.47, C135 1.47, Si115 1.75"}, "bader_charges_e": {"H102": 0.67, "H114": 0.67, "Si115": 2.96, "N118": -1.53, "N136": -1.5, "sum over the atoms from the gas": 0.13}, "gap_eV": {"r²SCAN+rVV10": 4.57, "HSE06-D3(BJ)": 5.33}, "dipole_e_Å": 0.67}, {"state": "the path's start", "is": "a minimum", "energy_eV": -1.09, "lengths_Å": {"H114–N118": 1.55, "Si115–O113": 3.88, "O113–H114": 1.05, "Si115–N118": 1.77}}, {"state": "intermediate 1", "is": "a minimum", "energy_eV": -1.08, "lengths_Å": {"H114–N118": 1.56, "Si115–O113": 3.78, "O113–H114": 1.05, "Si115–N118": 1.77}}, {"state": "the saddle", "is": "a saddle", "energy_eV": -0.75, "lengths_Å": {"H114–N118": 1.03, "Si115–O113": 2.68, "O113–H114": 1.96, "Si115–N118": 1.87}, "angles_deg": {"O113–H114–N118": 123, "Si115–N118–H114": 105, "H114–O113–Si115": 58, "N118–Si115–O113": 69}, "bonded_neighbours_Å": {"O113": "H109 0.96, Mg112 1.90", "H114": "N118 1.03", "Si115": "H116 1.47, N127 1.70, N136 1.71, N118 1.87", "N118": "H114 1.03, C119 1.49, C117 1.49, Si115 1.87"}, "bader_charges_e": {"O113": -1.4, "H114": 0.52, "Si115": 2.93, "N118": -1.4}, "gap_eV": {"r²SCAN+rVV10": 4.62, "HSE06-D3(BJ)": 5.33}, "dipole_e_Å": 0.79}, {"state": "the path's end", "is": "a minimum", "energy_eV": -0.93, "lengths_Å": {"H114–N118": 1.03, "Si115–O113": 1.93, "O113–H114": 2.24, "Si115–N118": 1.94}, "bonded_neighbours_Å": {"O113": "H109 0.97, Si115 1.93, Mg112 1.94", "H114": "N118 1.03", "Si115": "H116 1.49, N127 1.74, N136 1.78, N118 1.94, O113 1.93", "N118": "H114 1.03, C117 1.48, C119 1.48, Si115 1.94"}, "bader_charges_e": {"O113": -1.46, "H114": 0.52, "Si115": 2.98, "N118": -1.37}, "gap_eV": {"r²SCAN+rVV10": 3.54, "HSE06-D3(BJ)": 4.38}, "dipole_e_Å": 0.19}, {"state": "the surface after the step", "is": "a minimum", "lengths_Å": {"Si115–O113": 1.7}, "stiff_vibrations_per_cm": [2245], "bonded_neighbours_Å": {"O113": "H109 0.98, Si115 1.70, Mg112 1.97", "Si115": "H116 1.48, N136 1.69, N127 1.69, O113 1.70"}, "bader_charges_e": {"O113": -1.51, "Si115": 3.0}, "gap_eV": {"r²SCAN+rVV10": 4.21, "HSE06-D3(BJ)": 5.06}, "band_edges_from_the_vacuum_eV": {"r²SCAN+rVV10": {"highest_filled": -5.37, "lowest_empty": -1.17}, "HSE06-D3(BJ)": {"highest_filled": -6.07, "lowest_empty": -1.01}}, "dipole_e_Å": 0.38}, {"state": "the leaving gas", "is": "a molecule of C₂H₇N", "lengths_Å": {"H114–N118": 1.01}, "bonded_neighbours_Å": {"H114": "N118 1.01", "N118": "H114 1.01, C117 1.45, C119 1.45"}, "bader_charges_e": {"H114": 0.4, "N118": -1.14}, "homo_lumo_gap_eV": {"r²SCAN+rVV10": 5.13, "HSE06-D3(BJ)": 5.61}}]}, "structures": {"about": "Positions in Å of the reacting groups and the atoms that hold them, with the vacuum along +z. The slab is periodic in its plane, so two bonded atoms may be printed a cell apart. The minima and saddles are r²SCAN+rVV10's.", "the path's start": "H109 4.11 12.32 15.62; Mg112 2.07 12.96 14.43; O113 3.42 12.97 15.85; H114 3.90 13.83 16.23; Si115 5.78 15.43 17.71; H116 5.34 14.70 18.93; C117 3.15 15.75 17.22; N118 4.39 15.24 16.61; C119 4.57 15.85 15.28; H120 3.18 16.83 17.37; H121 2.99 15.27 18.19; H122 2.30 15.52 16.57; H123 5.49 15.48 14.82; H124 4.63 16.94 15.33; H125 3.72 15.58 14.64; C126 7.13 13.68 16.02; N127 7.14 14.85 16.86; C128 8.49 15.25 17.21; H129 6.11 13.42 15.70; H130 7.55 12.80 16.53; H131 7.72 13.85 15.11; H132 9.04 14.44 17.72; H133 8.48 16.12 17.87; H134 9.06 15.51 16.31; C135 6.59 18.05 17.32; N136 6.06 17.03 18.21; C137 5.64 17.56 19.50; H138 6.88 17.60 16.37; H139 7.47 18.54 17.76; H140 5.84 18.83 17.12; H141 4.85 18.31 19.39; H142 5.27 16.75 20.13; H143 6.48 18.04 20.02", "the saddle": "H109 4.05 12.94 15.94; Mg112 2.11 13.01 14.49; O113 3.32 13.55 15.85; H114 3.13 15.46 15.43; Si115 4.19 15.45 17.53; H116 3.32 14.49 18.22; C117 1.77 16.39 16.62; N118 3.17 16.19 16.15; C119 3.72 17.46 15.61; H120 1.78 17.09 17.46; H121 1.37 15.42 16.94; H122 1.17 16.77 15.80; H123 4.72 17.29 15.21; H124 3.77 18.19 16.42; H125 3.07 17.83 14.83; C126 6.05 14.72 15.54; N127 5.73 15.14 16.88; C128 6.85 14.97 17.79; H129 5.23 14.92 14.84; H130 6.26 13.64 15.49; H131 6.94 15.25 15.18; H132 7.18 13.92 17.82; H133 6.59 15.28 18.80; H134 7.71 15.57 17.45; C135 5.35 17.76 18.61; N136 4.37 16.69 18.69; C137 3.55 16.78 19.88; H138 5.95 17.66 17.71; H139 6.03 17.75 19.48; H140 4.87 18.75 18.60; H141 2.96 17.71 19.90; H142 2.86 15.93 19.93; H143 4.17 16.77 20.79", "the path's end": "H109 4.23 12.97 15.76; Mg112 2.22 12.99 14.38; O113 3.49 13.60 15.71; H114 2.40 15.51 15.27; Si115 3.57 14.70 17.29; H116 2.55 13.76 17.82; C117 1.49 16.57 16.71; N118 2.73 16.00 16.12; C119 3.64 17.10 15.70; H120 1.75 17.17 17.58; H121 0.83 15.75 17.02; H122 0.98 17.18 15.97; H123 4.50 16.69 15.17; H124 3.98 17.64 16.58; H125 3.10 17.78 15.04; C126 6.10 14.56 15.96; N127 5.30 14.67 17.17; C128 6.17 14.58 18.34; H129 5.50 14.73 15.07; H130 6.57 13.57 15.86; H131 6.90 15.30 15.97; H132 6.76 13.66 18.31; H133 5.58 14.59 19.26; H134 6.88 15.42 18.38; C135 4.25 16.87 19.06; N136 3.46 15.70 18.76; C137 2.45 15.49 19.77; H138 5.07 16.99 18.34; H139 4.71 16.81 20.06; H140 3.65 17.79 19.05; H141 1.74 16.34 19.83; H142 1.88 14.59 19.56; H143 2.90 15.39 20.77"}, "notes_on_the_results": {"doubts": ["The search met a form of the surface 0.41 eV below the one that it began from, and energies count from the lower. A state that doesn't share that form may be too high by about as much.", "At the saddle none of the step's own bonds is clearly forming or breaking: each is either well beyond a bond's length or little changed by the unstable mode, in which H114 moves most. So it's either a very loose saddle or that of another motion on the way, such as a group's turning. Values that rest on it are this path's, and a better path may lie lower.", "At the path's end what is to leave is still bonded to an overfull atom (Si115–N118). No sound way on from there was found, so a higher saddle may follow."]}, "run_times": ["search for the lowest product with the learned potential PET-MAD and D3(BJ), 3 runs (125 to 143 atoms): 727 to 1,208 s each on 16 vCPUs (AMD EPYC).", "first guesses at the step's saddles with the learned potential PET-MAD and D3(BJ), 4 runs (125 to 143 atoms): 504 to 848 s each on 16 vCPUs (AMD EPYC).", "relaxations with a learned potential, and not DFT, 5 runs (114 to 143 atoms): 38 to 66 s each on one shared H100.", "checks of the proposed structures with the learned potential PET-MAD and D3(BJ), 5 runs (125 to 143 atoms): 83 to 596 s each on 8 vCPUs (AMD EPYC, Intel Xeon).", "r²SCAN+rVV10 relaxation in VASP, with the learned potential PET-MAD choosing the steps (112 atoms): 765 s on 16 vCPUs (AMD EPYC).", "r²SCAN+rVV10 single point in VASP, after a rough start in RPBE, 38 runs (112 to 143 atoms): 220 to 952 s each on 32 vCPUs (AMD EPYC, Intel Xeon).", "r²SCAN+rVV10 relaxation of a molecule in VASP, with the learned potential PET-MAD choosing the steps, 7 runs (3 to 29 atoms): 92 to 1,974 s each on 8 vCPUs (AMD EPYC, Intel Xeon).", "r²SCAN+rVV10 single point of a molecule in VASP, after a rough start in RPBE, 6 runs (3 to 29 atoms): 86 to 243 s each on 8 vCPUs (AMD EPYC, Intel Xeon).", "r²SCAN+rVV10 relaxation in VASP, with the learned potential PET-MAD choosing the steps, 27 runs (114 to 143 atoms): 288 to 6,044 s each on 32 vCPUs (AMD EPYC, Intel Xeon).", "search for the step's paths with the learned potential PET-MAD and D3(BJ), 2 runs (143 atoms): 9,502 to 12,274 s each on 16 vCPUs (AMD EPYC).", "searches for saddles and their ends with a learned potential, and not DFT, 6 runs (143 atoms): 49 to 967 s each on one shared H100.", "turning groups about their bonds, with no energies, 2 runs: 3 to 7 s each on 4 vCPUs (AMD EPYC).", "r²SCAN+rVV10 search for saddles and their ends in VASP, with the learned potential PET-MAD choosing the steps, 4 runs (143 atoms): 7,205 to 24,440 s each on 32 vCPUs (AMD EPYC, Intel Xeon).", "relaxations with the learned potential PET-MAD and D3(BJ), 2 runs (133 atoms): 59 to 294 s each on 16 vCPUs (AMD EPYC, Intel Xeon).", "rev-vdW-DF2 single point in VASP, after a rough start in RPBE, 11 runs (114 to 143 atoms): 192 to 510 s each on 16 vCPUs (AMD EPYC, Intel Xeon).", "RPBE single point in VASP, after a rough start in RPBE, 11 runs (114 to 143 atoms): 166 to 518 s each on 16 vCPUs (AMD EPYC, Intel Xeon).", "HSE06-D3(BJ) single point in VASP, after a rough start in RPBE, 11 runs (114 to 143 atoms): 361 to 615 s each on 32 vCPUs (AMD EPYC, Intel Xeon).", "rev-vdW-DF2 single point of a molecule in VASP, after a rough start in RPBE, 2 runs (10 to 29 atoms): 44 to 4,608 s each on 8 vCPUs (AMD EPYC, Intel Xeon).", "RPBE single point of a molecule in VASP, after a rough start in RPBE, 2 runs (10 to 29 atoms): 24 to 1,524 s each on 8 vCPUs (AMD EPYC, Intel Xeon).", "HSE06-D3(BJ) single point of a molecule in VASP, after a rough start in RPBE, 2 runs (10 to 29 atoms): 53 to 166 s each on 8 vCPUs (AMD EPYC, Intel Xeon).", "r²SCAN+rVV10 force constants by finite differences in VASP, 10 runs (114 to 143 atoms): 1,735 to 12,664 s each on 32 vCPUs (AMD EPYC, Intel Xeon).", "r²SCAN+rVV10 force constants by finite differences in VASP, 2 runs (10 to 29 atoms): 2,309 to 8,255 s each on 8 vCPUs (AMD EPYC, Intel Xeon)."]}